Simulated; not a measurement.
{"formula": "Y2O3", "space_group": "Pnma", "property": "point defect", "of": {"defect": "O vacancy", "site": ["O", "4c", 0.3614, 0.25, 0.5631]}, "method": {"name": "HSE06 supercell at one k-point, with the atoms held where r²SCAN left them after a search in PBEsol, and corrected for its size", "program": "VASP 6.6.1, with our DFT code for the band gap and the permittivities, and pydefect 0.10.1 for the correction", "known_error": "Seven anion vacancies' levels were 0.5 eV from measured ones on average."}, "notes": ["The remaining notes are on the crystal's structure and ground state.", "The gap in r²SCAN is typically 20 to 30% too narrow, by our tests."], "caution": "Some of these results are doubtful; see the notes after them.", "structure": {"cell": {"a": 5.975, "b": 3.315, "c": 12.926}, "sites": [["Y", "4c", 0.1822, 0.25, 0.198], ["Y", "4c", 0.2594, 0.25, 0.9492], ["O", "4c", 0.0255, 0.25, 0.3916], ["O", "4c", 0.1287, 0.25, 0.7806], ["O", "4c", 0.3614, 0.25, 0.5631]], "relaxed_in": "r²SCAN", "starting_structure": "a calculated one from the Materials Cloud three-dimensional crystals database, as copied in the data set Massive Atomic Diversity"}, "values": {"host_band_gap_eV": 4.28, "stable_charges": null, "transition_levels": [{"charges": "+2/0", "above_valence_band_eV": null, "below_conduction_band_eV": null}]}, "ground_state": {"method": "r²SCAN", "program": "our DFT code", "energy_above_hull_meV_per_atom": 101, "magnetic_order": "none"}, "notes_on_the_results": {"notes": ["Charges from +2 to 0 were calculated, in a supercell of 120 atoms whose images lie 11.6 Å apart. There, at one mean-value k-point, away from Γ, VASP relaxed eight defect structures with PBEsol, and then, with r²SCAN, the best at each charge that the defect held. A relaxation stops, often at its first step in the second functional, once it is predicted to gain under 4 meV more in the first or 8 meV in the second, and that gain is counted. One that runs out of steps may have up to 50 meV left. The size correction (after Kumagai and Oba) uses a static permittivity of 20 to 31 by axis. Of three sites it is on the one that is lowest at a charge of +2, by 0.35 and 0.53 eV in PBEsol. Its other charges were started only there, and on another site its levels may differ.", "VASP then ran HSE06 on two of the defect's structures and on the perfect cell, with the atoms held. Those are the states that were stable in r²SCAN or might become so, and the hybrid hasn't tested any other charge. The valence-band top is the perfect cell's highest level, moved by r²SCAN's step from its k-point to the true top, and the gap of 4.3 eV is HSE06's by our DFT code.", "As the Fermi level rises through the gap, the defect's charge seems to go from +2 to 0. (+2/0) isn't settled: at a charge of +1, the search for a trapped electron found only one that has at most a quarter of its orbital on any one atom, and whose depth this method can't give. Such a carrier can still be a small polaron that one atom shares with its neighbours. By r²SCAN or r²SCAN+rVV10, with the self-interaction taken out, most that we examined had over two thirds of their orbital on seven atoms. Whatever that state's energy, the charges +2 and 0 cross 3.87 eV above the valence-band top and 0.40 eV below the conduction-band bottom. The charge of 0 may not be stable at all, since the state at a charge of +1 may lie lower. No negative state was found to be stable in the gap.", "Counting from the valence-band top, the study from r²SCAN's energies, in the same gap, has (+2/0) unsettled at 3.87 eV. Not all of that study's levels are settled.", "At a charge of +2, its 5 nearest Y (at first 2.33 to 2.42 Å away) move about 0.15 Å outwards, and its nearest O (at first 2.57 Å away) moves about 0.4 Å inwards. At a charge of 0, its 5 nearest Y (at first 2.33 to 2.42 Å away) move about 0.05 Å outwards, and its nearest O (at first 2.57 Å away) moves about 0.05 Å inwards.", "No run was made at a negative charge, since the search stops where PBEsol shows no level of the defect's own for more electrons, so such a state isn't ruled out.", "HSE06 often makes so wide a gap too narrow, by a few tenths of an eV or, in the widest, by over 2 eV, so levels may lie further from one edge or both than is given, and one just inside the true gap may be missed.", "The remaining notes are on the crystal's structure and ground state.", "The crystal lies 101 meV per atom above another structure of this formula, a measured one (COD 1513300) in space group Ia-3."]}, "run_times": {"this_property": ["Our DFT code, r²SCAN single point (20 atoms, 36 k-points): 11 s on 4 vCPUs (AMD EPYC).", "Our DFT code, HSE06 single point with band energies (20 atoms, 24 k-points, bands at 2 k-points): 54 s on 16 vCPUs (AMD EPYC).", "Our DFT code, r²SCAN single point with band energies (20 atoms, 135 k-points, bands at 4 k-points): 18 s on 4 vCPUs (AMD EPYC).", "Our DFT code, r²SCAN DFPT Γ-point phonons, permittivity and Born charges with their ground state (20 atoms, 36 k-points, further k-points of its own for the field's response): 48 s on 16 vCPUs (AMD EPYC).", "pydefect, finite-size charge corrections, 13 runs: 2 to 10 s each on 4 vCPUs, summing to 42 s.", "Its runs, timed or not, include those on the perfect crystal, and the semilocal search for the defect's structures."]}}